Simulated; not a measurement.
{"series": "CHCHCHCH* → CHCHCHC* + H*, on the clean faces of conductors", "what_changes": "the face", "about": "These values are gathered from the members' own records, and the series may have further members that aren't given here. A pair of members is compared in the methods that have both. The methods disagree on it if two put it in opposite orders, each by more than any stated margin, and it's otherwise too close to tell if one is within that margin. Signs are counted likewise. A percentage is null where the mean size is within the margin. Agreement between methods doesn't show that they're right.", "quantities": [{"quantity": "the reaction's energy, in eV", "methods_and_checks": ["Plane-wave PAW DFT. rev-vdW-DF2 made the structures and vibrations, from starts that learned potentials proposed, and r²SCAN+rVV10, optB88-vdW and RPBE are single points on those structures. optB88-vdW is close kin to rev-vdW-DF2, so their agreement shows little, and RPBE has no dispersion, so it binds large fragments too weakly. A star marks what is adsorbed. Each fragment is alone in its cell on a clean face, where a film that grows is crowded and rough. Energies are electronic, with no zero-point energy unless they say so. Against 9 binding energies of H, O and small molecules on Ru, Rh and Ir, derived from measurements, the mean absolute error was 0.33 eV (29% of the mean size) in rev-vdW-DF2, 0.49 (43%) in r²SCAN+rVV10, 0.33 (29%) in optB88-vdW and 0.29 (25%) in RPBE. In rev-vdW-DF2, all of them were too strong. RPBE's error is mostly that of NH₃ and two alkanes, which it binds too weakly or not at all. In rev-vdW-DF2, 7 differences between them of over 0.2 eV (0.61 on average) were 25% off, and 100% had the right sign. So rev-vdW-DF2 missed our pass mark (0.2 eV and 25%, with differences under 50% off and 85% right in sign). Trends between faces are barely tested. No measured case had a halogen, a precursor or a large ligand, or was on Mo or a compound."], "members": [{"member": "C54-TiSi₂(111)", "note": "CHCHCHC* moves an atom of the slab by 0.76 Å, so it doesn't simply lie on the face as that was cut.", "rev-vdW-DF2": 0.15, "r²SCAN+rVV10": 0.14, "optB88-vdW": 0.13, "RPBE": 0.19}, {"member": "Mo(110)", "rev-vdW-DF2": -0.36, "r²SCAN+rVV10": -0.42, "optB88-vdW": -0.37, "RPBE": -0.35}, {"member": "Ru(0001)", "rev-vdW-DF2": -0.36, "r²SCAN+rVV10": -0.41, "optB88-vdW": -0.34, "RPBE": -0.34}, {"member": "tetragonal MoSi₂(112)", "rev-vdW-DF2": -0.33, "r²SCAN+rVV10": -0.37, "optB88-vdW": -0.36, "RPBE": -0.28}], "agreement": {"margin": 0.05, "all methods but RPBE": {"on_each_member's_sign": {"agree": 4, "disagree": 0}, "on_each_pair's_order": {"agree": 3, "disagree": 0, "too_close_to_tell": 3}}, "all methods": {"on_each_member's_sign": {"agree": 4, "disagree": 0}, "on_each_pair's_order": {"agree": 3, "disagree": 0, "too_close_to_tell": 3}}, "r²SCAN+rVV10 against rev-vdW-DF2": {"on_each_member's_sign": {"agree": 4, "disagree": 0}, "on_each_pair's_order": {"agree": 3, "disagree": 0, "too_close_to_tell": 3}, "mean_difference": -0.04, "mean_absolute_difference_as_percent_of_the_mean_size": 13.3, "mean_absolute_difference_in_changes_between_members_as_percent_of_their_mean_size": 10.3}, "optB88-vdW against rev-vdW-DF2": {"on_each_member's_sign": {"agree": 4, "disagree": 0}, "on_each_pair's_order": {"agree": 3, "disagree": 0, "too_close_to_tell": 3}, "mean_difference": -0.01, "mean_absolute_difference_as_percent_of_the_mean_size": 6.7, "mean_absolute_difference_in_changes_between_members_as_percent_of_their_mean_size": 10.3}, "RPBE against rev-vdW-DF2": {"on_each_member's_sign": {"agree": 4, "disagree": 0}, "on_each_pair's_order": {"agree": 3, "disagree": 0, "too_close_to_tell": 3}, "mean_difference": 0.03, "mean_absolute_difference_as_percent_of_the_mean_size": 10.0, "mean_absolute_difference_in_changes_between_members_as_percent_of_their_mean_size": 9.0}}}, {"quantity": "the barrier, as the rise from the reactants to the highest of them, the top and the products, in eV", "methods_and_checks": ["Plane-wave PAW DFT. rev-vdW-DF2 made the structures and vibrations, from starts that learned potentials proposed, and r²SCAN+rVV10, optB88-vdW and RPBE are single points on those structures. optB88-vdW is close kin to rev-vdW-DF2, so their agreement shows little, and RPBE has no dispersion, so it binds large fragments too weakly. A star marks what is adsorbed. Each fragment is alone in its cell on a clean face, where a film that grows is crowded and rough. Energies are electronic, with no zero-point energy unless they say so. Against 15 barriers of small molecules on Ru, Rh, Ir and NiAl, derived from measurements (three are those of functionals that match molecular beams, one of them RPBE), the mean absolute error was 0.41 eV (46% of the mean size) in rev-vdW-DF2, 0.50 (55%) in r²SCAN+rVV10, 0.35 (39%) in optB88-vdW and 0.16 (18%) in RPBE. On average rev-vdW-DF2 put the 7 from the gas 0.56 eV (77%) too low, the 5 splittings on the surface 0.29 eV (31%) too low and the 3 recombinations 0.28 eV (22%) too high. In rev-vdW-DF2, 29 differences between them of over 0.2 eV (0.87 on average) were 58% off, and 86% had the right sign. So rev-vdW-DF2 missed our pass mark (0.2 eV and 25%, with differences under 50% off and 85% right in sign). RPBE met it. Trends between faces are barely tested. No measured case had a halogen, a precursor or a large ligand, or was on Mo or a silicide."], "members": [{"member": "C54-TiSi₂(111)", "note": "CHCHCHC* moves an atom of the slab by 0.76 Å, so it doesn't simply lie on the face as that was cut.", "rev-vdW-DF2": 1.05, "r²SCAN+rVV10": 1.14, "optB88-vdW": 1.21, "RPBE": 1.22}, {"member": "Mo(110)", "rev-vdW-DF2": 0.52, "r²SCAN+rVV10": 0.55, "optB88-vdW": 0.56, "RPBE": 0.55}, {"member": "Ru(0001)", "rev-vdW-DF2": 0.24, "r²SCAN+rVV10": 0.23, "optB88-vdW": 0.26, "RPBE": 0.25}, {"member": "tetragonal MoSi₂(112)", "rev-vdW-DF2": 0.84, "r²SCAN+rVV10": 0.98, "optB88-vdW": 0.86, "RPBE": 0.81}], "agreement": {"margin": 0.05, "all methods but RPBE": {"on_each_member's_sign": {"agree": 4, "disagree": 0}, "on_each_pair's_order": {"agree": 6, "disagree": 0}}, "all methods": {"on_each_member's_sign": {"agree": 4, "disagree": 0}, "on_each_pair's_order": {"agree": 6, "disagree": 0}}, "r²SCAN+rVV10 against rev-vdW-DF2": {"on_each_member's_sign": {"agree": 4, "disagree": 0}, "on_each_pair's_order": {"agree": 6, "disagree": 0}, "mean_difference": 0.0625, "mean_absolute_difference_as_percent_of_the_mean_size": 10.2, "mean_absolute_difference_in_changes_between_members_as_percent_of_their_mean_size": 18.5}, "optB88-vdW against rev-vdW-DF2": {"on_each_member's_sign": {"agree": 4, "disagree": 0}, "on_each_pair's_order": {"agree": 6, "disagree": 0}, "mean_difference": 0.06, "mean_absolute_difference_as_percent_of_the_mean_size": 9.1, "mean_absolute_difference_in_changes_between_members_as_percent_of_their_mean_size": 16.0}, "RPBE against rev-vdW-DF2": {"on_each_member's_sign": {"agree": 4, "disagree": 0}, "on_each_pair's_order": {"agree": 6, "disagree": 0}, "mean_difference": 0.045, "mean_absolute_difference_as_percent_of_the_mean_size": 9.1, "mean_absolute_difference_in_changes_between_members_as_percent_of_their_mean_size": 22.5}}}]}